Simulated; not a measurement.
{"formula": "Ta3Te2Se4", "space_group": "P3m1", "property": "Bader charges", "method": {"name": "r²SCAN+rVV10, with Bader's analysis of the density", "program": "our DFT code", "known_error": "In our tests on over 100 crystals, our DFT code's and VASP's mean charges of an element differed by 0.01 e in the median, and by about 0.3 e at most, in perchlorates, where our DFT code's match a calculation with all the electrons."}, "notes": ["Sites are numbered by element in the order of the structure's list, and are given only where an element's atoms differ by 0.05 e or more.", "A Bader charge is not an oxidation state: in a salt it's usually smaller, and in an alloy it also counts how the atoms share the space.", "Our own script averages the atoms' charges, and gives any maximum of the density on a bond between two like atoms of a non-metal or metalloid to those atoms.", "Electrons between the atoms, as in an electride, count as an atom's unless the density has a maximum there.", "The values leave out spin–orbit coupling.", "The remaining notes are on the crystal's structure and ground state.", "The magnetic orders were compared without spin–orbit coupling, which is strong on Ta, and can change which is lowest.", "r²SCAN+rVV10 can give a metal moments that are too large, or that the real one lacks, and can choose the wrong order."], "caution": "The crystal's structure or ground state is in some doubt; see the notes after the results.", "values": {"mean_charges_e": {"Ta": 1.52, "Te": -0.59, "Se": -0.84}, "charges_of_unlike_sites_e": {"Ta1": 1.23, "Ta2": 1.66, "Ta3": 1.66}, "mean_basin_volumes_Å3": {"Ta": 14.7, "Te": 32.8, "Se": 28.3}}, "structure": {"cell": {"a": 3.521, "c": 20.744}, "sites": [["Ta", "1a", 0, 0, 0], ["Ta", "1a", 0, 0, 0.3592], ["Ta", "1b", "1/3", "2/3", 0.6705], ["Te", "1b", "1/3", "2/3", 0.0909], ["Te", "1b", "1/3", "2/3", 0.9093], ["Se", "1a", 0, 0, 0.5913], ["Se", "1a", 0, 0, 0.7499], ["Se", "1b", "1/3", "2/3", 0.2798], ["Se", "1b", "1/3", "2/3", 0.4384]], "relaxed_in": "r²SCAN+rVV10", "starting_structure": "a calculated one from the Alexandria database"}, "ground_state": {"method": "r²SCAN+rVV10", "program": "our DFT code", "energy_above_hull_meV_per_atom": 46, "magnetic_order": "antiferromagnetic", "kind_of_order_is_decided_in_this_method": false}, "notes_on_the_results": {"notes": ["The remaining notes are on the crystal's structure and ground state.", "The crystal lies 46 meV per atom above another structure of this formula, one from our own calculations in space group C2/m.", "The magnetic order is undecided, since the lowest states are too close to rank with confidence.", "Spin–orbit coupling takes the ground state's density of states at the Fermi level from 0.42 to 0.63 per eV per atom. So large a change may come from a sharp peak, and is then unreliable."]}, "run_times": {"this_property": ["Our DFT code, r²SCAN+rVV10 single point with Bader charges (18 atoms, 225 k-points, spin-polarised): 1.8 min on 16 vCPUs (AMD EPYC)."]}}